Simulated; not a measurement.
{"what": "the Si 2p XPS line at a defect", "defect": "interstitial H", "place": "8.3 Å into the Si from interface 1, Si(001) under SiO₂", "stack": "SiO₂ on Si(001) (model 3)", "series": ["XPS lines: interstitial H beside site 64 in a stack of SiO₂ on Si(001) (model 3), and in stacks of the same bonding, by the channel's share of Ge", "XPS lines: interstitial H beside site 64 in a stack of SiO₂ on Si(001) (model 3), and in stacks of the same bonding, by the stack's biaxial strain"], "model": "The clean cell has 208 atoms and is 10.9 × 10.9 Å in the plane. It repeats 18 Å of Si and 12 Å of amorphous SiO₂, with no vacuum. In the plane the Si has r²SCAN's lattice constant (a = 5.444 Å). The film is one small, fully bonded network of about 2.2 g/cm³, which stands in for the glass. The channel's atoms with one, two and three bonds to O number 2, 5 and 2 at interface 1, and 2, 5 and 0 at interface 2. The cell is one of 48 networks that were annealed by switching bonds under a model of springs, with six H atoms on chosen sorts of site. The learned potential PET-MAD relaxed the lowest, and r²SCAN chose among eight for a low energy, a clean gap, a small field in the channel and a usual density. The cell was aged until 47 anneals and pushes with PET-MAD proposed nothing that r²SCAN put 0.01 eV lower. r²SCAN then relaxed its atoms and its period. A real interface has many local structures, and this is only one. The disorder of so small a cell leaves a built-in field of about 0.5 V/nm in the film, in HSE06, which shifts its levels with depth.", "method": "XPS binding energies by ΔSCF in VASP 6.6.1, with plane waves to 420 eV and PAW potentials, in the screened hybrid HSE06, the meta-GGA r²SCAN and the GGA PBEsol, each self-consistent. A binding energy is the total energy with one core electron taken from one atom, less the ground state's, with the atoms held. The valence electrons relax about the hole. The hole is spherical and has no spin, and the other core electrons are frozen, so there are no multiplets, spin–orbit splittings, satellites or widths. The structures were relaxed beforehand in our DFT code's HSE06. The runs have the one k-point (¼, ¼, ¼). The electron leaves the cell, and the hole's periodic images are removed by this study's own solution of Komsa and Pasquarello's model, with the layers' calculated optical permittivities. That leaves a lone hole at its nearest interface, with the thick layer on each side going on for ever, and with any layer of under 8.5 Å between them as it is. No layer has free carriers. The defect has the lowest form that a search found near its site, from starts that were built by rule or proposed by learned potentials. It's named as it was built, and its bonds show what it became. Only a few of the added and near atoms have a hole. Most near ones were picked for a bond to an added atom or for the largest change of their potential in our DFT code, so they aren't typical. Each charge has the spin that a search for lower electronic states found in our DFT code, and keeps it with the hole. Of the charges that stayed at the defect, those given are up to three that HSE06 has lowest as the Fermi level crosses the gap of Si, with the one at its top, and the neutral one of a bare O vacancy. None under −4 was tried, and those over +4 only for some impurities and added protons. The defect's own images are removed by that model too, with static permittivities, and its cell is lined up with the clean stack at the far atoms. The PAW files are H, O and Si_GW. VASP's warning from BRMIX comes once, as a charged cell's run starts from neutral atoms' densities, and is harmless there. Where mixing didn't settle, a run went on by direct minimisation, and any error from FEXCP is that first try's.", "known_errors": "Against measurements, this study's HSE06 values (r²SCAN's at metals) were off on average by 0.32 eV (28.4%) in 55 shifts of atoms at interfaces or defects (with the right sign in 50 of the 51 of 0.3 eV or more), 0.33 eV (12.1%) in 16 shifts between layers (with the right sign in 16 of the 16 of 0.3 eV or more) and 0.42 eV (42% of a typical shift of 1 eV) in 38 lines counted from another element's or from a metal's Fermi level. Our marks are 25% with nine right signs in ten for each of the first two groups, and 0.5 eV for the third. By those, the first misses. Without GeO₂'s values, whose miss led us to change Ge's PAW file, the first group was 0.29 eV (26.6%) off, and the first misses. 49 more measured values have no calculated one. A measured peak's assignment to a bonding is itself often inferred, and some were measured on another shell, as Ga's and Ge's 3d. Of the shifts in the first two groups, Si's 36 were 0.20 eV (10.8%) off. As a test of the frozen core, HSE06's shifts between gas molecules were set against all-electron ΔSCF in PySCF: Si 2p was, on average over 5 shifts, 0.26 eV (12%) too large. In r²SCAN, a cell of twice the area moved six shifts in three clean stacks by up to 0.04 eV (4% of a shift of 1 eV), and a 4 × 4 mesh of k-points by up to 0.01. A shift between two layers includes this model's interface dipole. Its error can only be judged from the band offsets, which have the functional's own error too. In our DFT code's HSE06 its barrier for holes from Si into amorphous SiO₂, as a mean over its interfaces, is 0.69 eV (15%) under the median of 4 laboratories' measurements. Over this study's defects the size checks average 0.02, 0.03 and 0.07 eV at charges 0, ±1 and ±2 (about 9, 3 and 6% of the initial-state changes), though far-reaching forms have none. At ±3 and ±4, where few have one, the correction for the defect's images averages 0.4 eV (25%). No higher charge has one, so those are the least sure. ", "notes": ["No value is given where the hole pulls an empty level under the filled ones, and draws electrons into it, which sudden photoemission need not do. That is so in r²SCAN and PBEsol for Si64 in charge +1 and Si55 in charge +1."], "conventions": "A shift is positive where the binding energy is higher, and counts from a layer's mean line in the clean stack: Si 2p from that of the Si. A mean line is that of the layer's regular inner atoms, with their mean initial state and the mean screening of up to three of them. A shift's initial-state part is that of the core's Kohn–Sham level in the ground state, and its final-state part is the rest, which comes from how the hole is screened. Each binding energy is calculated as a difference from the same line in a gas, and put on an absolute scale by the measured Si 2p at 107.3 eV in SiH₄ (as given in Ozaki, arXiv:1607.05544, 2016). A shift uses no measured value. The valence edge of Si is its bulk's, at the layer's middle in the clean stack, in each functional's own bands, and a crystal's includes spin–orbit coupling. Its distance from this cell's last filled level is our DFT code's, with r²SCAN's for PBEsol. A measurement from the Fermi level is higher by that level's height over the edge. An IAO charge is an atom's charge in our DFT code's intrinsic atomic orbitals, in HSE06, without the hole. Atoms keep their numbers in the clean stack. A depth counts from the plane that divides two layers, which an interface's own atoms can lie on either side of. Both interfaces are Si(001) under SiO₂. Added atoms follow the last. A change is an atom's binding energy with the defect, less its own in the clean stack. Places in Å count from the defect's centre, with z across the layers. A size check is what a cell of twice the area, relaxed again, would add to a line's initial-state part, going by the potential at that atom in our DFT code's HSE06. The values don't include it.", "mean_lines_of_the_clean_stack": [{"line": "Si 2p", "layer": "Si", "inner_atoms": 72, "of_which_a_hole_counts_in_the_mean": 1, "shift_eV": "the zero", "Si 2p binding energy from the valence edge of Si, eV": {"HSE06": 99.15, "r²SCAN": 99.28, "PBEsol": 99.6}, "standard_deviation_of_their_initial_state_shifts_in_PBEsol_eV": 0.08, "slope_of_the_layer's_initial_state_shifts_along_z_in_PBEsol_eV_per_nm": -0.02, "part of the line that is screening by the other layers, in the continuum model, eV": 0.02}, {"line": "Si 2p", "layer": "amorphous SiO₂", "inner_atoms": 17, "of_which_a_hole_counts_in_the_mean": 3, "shift_eV": {"HSE06": 4.18, "r²SCAN": 4.29, "PBEsol": 3.9}, "Si 2p binding energy from the valence edge of Si, eV": {"HSE06": 103.33, "r²SCAN": 103.57, "PBEsol": 103.5}, "standard_deviation_of_their_initial_state_shifts_in_PBEsol_eV": 0.23, "slope_of_the_layer's_initial_state_shifts_along_z_in_PBEsol_eV_per_nm": 0.71, "part of the line that is screening by the other layers, in the continuum model, eV": -0.23}], "the_same_atoms_in_the_clean_stack": [{"atom": "Si64", "place": "7.6 Å into the Si from interface 1", "bonds_angstrom": {"Si72": 2.337, "Si56": 2.35, "Si71": 2.353, "Si55": 2.356}, "iao_charge": 0.0, "Si 2p shift, eV": {"HSE06": -0.03, "r²SCAN": -0.03, "PBEsol": -0.03}, "parts_of_PBEsol's_shift_eV": {"initial_state": -0.04, "final_state": 0.01}}, {"atom": "Si55", "place": "8.8 Å into the Si from interface 2", "bonds_angstrom": {"Si46": 2.354, "Si64": 2.356, "Si47": 2.357, "Si61": 2.362}, "iao_charge": 0.0, "Si 2p shift, eV": {"HSE06": 0.02, "r²SCAN": 0.02, "PBEsol": 0.02}, "parts_of_PBEsol's_shift_eV": {"initial_state": 0.02, "final_state": 0.0}}], "with_the_defect": [{"charge": "+1", "net_spin_moment_mu_B": 0, "Fermi levels at which our DFT code's HSE06 has it lowest of the charges that stayed at the defect, in eV over the valence edge of Si where that layer comes nearest, in a gap of 1.13 eV": [0.0, 0.76], "place": "8.3 Å into the Si from interface 1", "new_bonds_angstrom": {"Si55–H209": 1.59, "Si64–H209": 1.59}, "broken_bonds_angstrom": {"Si55–Si64": 3.14}, "atoms_with_a_hole": [{"atom": "Si64", "which": "bonded to the added H", "place": "7.4 Å into the Si from interface 1", "bonds_angstrom": {"H209": 1.589, "Si72": 2.315, "Si56": 2.327, "Si71": 2.335}, "iao_charge": 0.23, "Si 2p shift, eV": {"HSE06": 1.07}, "change_eV": {"HSE06": 1.1}, "size_check_eV": -0.01}, {"atom": "Si55", "which": "bonded to the added H", "place": "8.6 Å into the Si from interface 2", "bonds_angstrom": {"H209": 1.589, "Si46": 2.334, "Si61": 2.337, "Si47": 2.344}, "iao_charge": 0.23, "Si 2p shift, eV": {"HSE06": 1.14}, "change_eV": {"HSE06": 1.12}, "size_check_eV": -0.02}], "near_atoms_angstrom": {"H209": [0.0, 0.0, 0.0], "Si64": [1.06, -0.73, 0.93], "Si55": [-0.76, 1.12, -0.83], "Si47": [-1.96, -0.48, -2.05], "Si71": [-0.51, -1.91, 2.19], "Si56": [2.28, -1.93, -0.65], "Si61": [-1.96, 2.33, 0.77], "Si46": [0.87, 2.3, -2.02], "Si72": [2.22, 0.88, 2.12], "Si52": [-3.24, -1.83, -0.59], "Si63": [-1.86, -3.21, 0.75], "Si39": [-0.52, -1.82, -3.35], "Si48": [0.83, -3.21, -1.99], "Si79": [-1.87, -0.43, 3.41], "Si68": [-3.27, 0.92, 2.11], "Si40": [2.18, 0.83, -3.32], "Si78": [0.75, 2.19, 3.4]}, "PBEsol's initial-state changes of the near atoms' lines, with no hole, eV": {"Si64 2p": 0.93, "Si55 2p": 0.94, "Si47 2p": 0.36, "Si71 2p": 0.36, "Si56 2p": 0.34, "Si61 2p": 0.35, "Si46 2p": 0.38, "Si72 2p": 0.4, "Si52 2p": 0.31, "Si63 2p": 0.31, "Si39 2p": 0.31, "Si48 2p": 0.31, "Si79 2p": 0.32, "Si68 2p": 0.31, "Si40 2p": 0.3, "Si78 2p": 0.31}}, {"charge": "−1", "net_spin_moment_mu_B": 0, "Fermi levels at which our DFT code's HSE06 has it lowest of the charges that stayed at the defect, in eV over the valence edge of Si where that layer comes nearest, in a gap of 1.13 eV": [0.76, 1.13], "place": "8.9 Å into the Si from interface 2", "new_bonds_angstrom": {"Si64–H209": 1.69}, "atoms_with_a_hole": [{"atom": "Si64", "which": "bonded to the added H", "place": "7.8 Å into the Si from interface 1", "bonds_angstrom": {"H209": 1.69, "Si56": 2.337, "Si71": 2.34, "Si55": 2.342, "Si72": 2.488}, "iao_charge": 0.08, "Si 2p shift, eV": {"HSE06": -0.48, "r²SCAN": -0.47, "PBEsol": -0.42}, "parts_of_PBEsol's_shift_eV": {"initial_state": -0.44, "final_state": 0.02}, "change_eV": {"HSE06": -0.45, "r²SCAN": -0.44, "PBEsol": -0.4}, "parts_of_PBEsol's_change_eV": {"initial_state": -0.4, "final_state": 0.0}, "size_check_eV": -0.03}, {"atom": "Si55", "which": "2.6 Å from the defect's centre", "place": "8.8 Å into the Si from interface 2", "bonds_angstrom": {"Si61": 2.34, "Si64": 2.342, "Si46": 2.342, "Si47": 2.35}, "iao_charge": -0.03, "Si 2p shift, eV": {"HSE06": -0.6, "r²SCAN": -0.59, "PBEsol": -0.51}, "parts_of_PBEsol's_shift_eV": {"initial_state": -0.46, "final_state": -0.05}, "change_eV": {"HSE06": -0.62, "r²SCAN": -0.6, "PBEsol": -0.52}, "parts_of_PBEsol's_change_eV": {"initial_state": -0.48, "final_state": -0.04}, "size_check_eV": 0.02}], "near_atoms_angstrom": {"H209": [0.0, 0.0, 0.0], "Si64": [0.95, 0.94, 1.04], "Si47": [-1.56, 1.17, -1.41], "Si48": [1.17, -1.56, -1.42], "Si63": [-1.54, -1.57, 1.31], "Si55": [-0.26, 2.61, -0.08], "Si56": [2.61, -0.27, -0.09], "Si71": [-0.2, -0.24, 2.7], "Si39": [-0.19, -0.19, -2.77], "Si52": [-2.9, -0.19, -0.04], "Si53": [-0.18, -2.91, -0.05], "Si72": [2.37, 2.36, 2.5], "Si46": [1.15, 3.91, -1.42], "Si43": [3.91, 1.12, -1.44], "Si79": [-1.57, 1.2, 3.94], "Si59": [3.93, -1.61, 1.28], "Si61": [-1.6, 3.95, 1.28]}, "PBEsol's initial-state changes of the near atoms' lines, with no hole, eV": {"Si64 2p": -0.4, "Si47 2p": -0.35, "Si48 2p": -0.35, "Si63 2p": -0.32, "Si55 2p": -0.48, "Si56 2p": -0.48, "Si71 2p": -0.43, "Si39 2p": -0.28, "Si52 2p": -0.27, "Si53 2p": -0.27, "Si72 2p": -0.48, "Si46 2p": -0.26, "Si43 2p": -0.25, "Si79 2p": -0.25, "Si59 2p": -0.28, "Si61 2p": -0.28}}], "agreement_of_the_functionals_on_the_changes": {"margin": 0.1, "all methods": {"on_each_atom's_sign": {"agree": 2, "disagree": 0}, "on_each_pair's_order": {"agree": 1, "disagree": 0}}, "r²SCAN against HSE06": {"on_each_atom's_sign": {"agree": 2, "disagree": 0}, "on_each_pair's_order": {"agree": 1, "disagree": 0}, "mean_difference": 0.015, "mean_absolute_difference_as_percent_of_the_mean_size": 2.8, "mean_absolute_difference_in_changes_between_atoms_as_percent_of_their_mean_size": 5.9}, "PBEsol against HSE06": {"on_each_atom's_sign": {"agree": 2, "disagree": 0}, "on_each_pair's_order": {"agree": 1, "disagree": 0}, "mean_difference": 0.075, "mean_absolute_difference_as_percent_of_the_mean_size": 14.0, "mean_absolute_difference_in_changes_between_atoms_as_percent_of_their_mean_size": 29.4}}, "median minutes for one hole on 32 CPUs, with each functional starting from the last one's orbitals": {"PBEsol": 2.3, "r²SCAN": 3.2, "HSE06": 11.4}, "run_times": ["single points of the ground state in VASP, in PBEsol, then r²SCAN, then HSE06, 3 runs (208 to 209 atoms): 1,237 to 1,663 s each on 32 vCPUs (AMD EPYC).", "single points with a core hole in VASP, in PBEsol, then r²SCAN, then HSE06, 10 runs (208 to 209 atoms): 728 to 1,572 s each on 32 vCPUs (AMD EPYC, Intel Xeon)."]}